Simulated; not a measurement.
{"formula": "PrScO3", "space_group": "Pnma", "property": "relaxed structure and ground state", "method": {"name": "PBE", "program": "our DFT code", "in_general": "The crystal is relaxed with density functional theory in our DFT code, a plane-wave PAW code, using PBE, a GGA functional, with spin. DFT starts from a learned potential's guess (PET-MAD or PET-OMat) where that lies near the starting structure, and from the starting structure too where the guess goes far. A few collinear magnetic orders are tried wherever a moment survives, and the relaxation keeps the starting symmetry unless such an order lowers it. All this is at 0 K, for perfectly ordered crystals, without zero-point energy, spin–orbit coupling, a Hubbard U or long-range dispersion forces.", "caveats": ["Holding 4f in the core can leave false steps in formation energy against La and Lu, which keep it in the valence. We haven't measured them in PBE. A frozen 4f shell overstates the lanthanides' contraction. In our r²SCAN tests against measured cells, insulators' volumes were typically 2% too large with Pr or Nd and 1 to 2% too small with Dy to Tm, against 0.5% too large with Y, La or Lu.", "Our PAW files hold the 4f electrons of Pr in the core, as those of a trivalent ion, so its 4f moments and levels are left out unless a method treats that shell by name."]}, "notes": ["Pr is calculated as trivalent, with its 4f electrons held in the core, so their moment and levels are left out. Its PAW file is pslibrary's, regenerated by Quantum ESPRESSO 7.5's atomic code with an added f projector that was set by agreement with VASP.", "Holding 4f in the core can leave false steps in formation energy against La and Lu, which keep it in the valence. We haven't measured them in PBE. A frozen 4f shell overstates the lanthanides' contraction. In our r²SCAN tests against measured cells, insulators' volumes were typically 2% too large with Pr or Nd and 1 to 2% too small with Dy to Tm, against 0.5% too large with Y, La or Lu."], "structure": {"cell": {"a": 5.848, "b": 8.112, "c": 5.644}, "sites": [["Pr", "4c", 0.0539, 0.25, 0.4848], ["Sc", "4a", 0, 0, 0], ["O", "4c", 0.462, 0.25, 0.6052], ["O", "8d", 0.2022, 0.5561, 0.7017]], "relaxed_in": "PBE", "starting_structure": "a measured one from the Crystallography Open Database", "before_relaxation": {"space_group": "Pnma", "cell": {"a": 5.78, "b": 8.025, "c": 5.608}, "sites": [["Pr", "4c", 0.0507, 0.25, 0.4879], ["Sc", "4a", 0, 0, 0], ["O", "4c", 0.4605, 0.25, 0.6052], ["O", "8d", 0.1992, 0.5555, 0.6977]]}}, "values": {"volume_Å3_per_atom": 13.39, "density_g_per_cm3": 5.8, "formation_energy_eV_per_atom": -3.433, "band_gap_eV": 4.32, "least_direct_gap_eV": 4.32, "magnetic_order_without_4f_moments": "none"}, "measured": ["Measured at 298 K: a = 5.780 Å, b = 8.025 Å and c = 5.608 Å (Gesing et al., Zeitschrift für Kristallographie - New Crystal Structures 224, 365, 2009; COD 8103032). The relaxed volume is 2.9% larger. In the measured cell, the relaxed fractional coordinates put every atom within 0.03 Å of its measured place."], "notes_on_the_results": {"notes": ["Relaxed PrScO₃: space group Pnma, 20 atoms in the primitive cell, 13.39 Å³ per atom, 5.80 g/cm³", "Neighbours: Pr has 8 O at 2.38 to 2.90 Å [1 more O at 3.37 Å]. Sc has 6 O (2 at 2.11, 2 at 2.12 and 2 at 2.13 Å) [ScO₆ octahedron]. O1 has 2 Sc at 2.12 Å (145° apart) and 2 Pr at 2.38 and 2.48 Å. O2 has 2 Sc at 2.11 and 2.13 Å (147° apart) and 3 Pr (1 at 2.41, 1 at 2.66 and 1 at 2.90 Å). The shortest Pr–Sc distance is 3.31 Å and Pr–Pr 3.95 Å.", "Formation energy: −3.433 eV per atom, from double hcp Pr (space group P6_3/mmc), hcp Sc (space group P6_3/mmc) and O₂ molecules.", "Magnetism: no moments survive from a start with parallel spins. Pr's 4f moment is left out, since its 4f electrons are held in the core.", "Band gap (PBE): 4.32 eV, direct, at Γ."]}, "run_times": {"this_calculation": ["Our DFT code, PBE single point, 2 runs (20 atoms): 21 s (150 k-points) and 31 s (36 k-points, spin-polarised) on 4 vCPUs (Intel Xeon).", "Our DFT code, PBE relaxation (20 atoms, 36 k-points, 6 steps): 53 s on 4 vCPUs (Intel Xeon).", "Our DFT code, PBE single point with band energies (20 atoms, 36 k-points, bands at 72 k-points): 10 s on 16 vCPUs (Intel Xeon).", "Our DFT code, PBE single point with band energies (20 atoms, 36 k-points, bands at 4 k-points): 8 s on 4 vCPUs (Intel Xeon).", "Together these used 10 vCPU-minutes."]}}